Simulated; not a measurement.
{"formula": "YbHAt", "space_group": "P4/nmm", "property": "Bader charges", "method": {"name": "r²SCAN+rVV10, with Bader's analysis of the density", "program": "our DFT code", "known_error": "In our tests on over 100 crystals, our DFT code's and VASP's mean charges of an element differed by 0.01 e in the median, and by about 0.3 e at most, in perchlorates, where our DFT code's match a calculation with all the electrons."}, "notes": ["A Bader charge is not an oxidation state: in a salt it's usually smaller, and in an alloy it also counts how the atoms share the space.", "Our own script averages the atoms' charges, and gives any maximum of the density on a bond between two like atoms of a non-metal or metalloid to those atoms.", "The values leave out spin–orbit coupling.", "The remaining notes are on the crystal's structure and ground state.", "Nearly all the compounds of At from which the hull is built are copies of like elements' compounds, so a missing competing phase is likelier than usual.", "r²SCAN puts ytterbium's filled 4f states too high, so the real gap may be much wider than r²SCAN's.", "The ground state's two gaps alone don't show whether spin–orbit coupling has inverted the bands.", "With spin–orbit coupling a gap in r²SCAN+rVV10 is usually too narrow, unless the bands are inverted, so it needn't be nearer the real one than the gap without."], "caution": "The crystal's structure or ground state is in some doubt; see the notes after the results.", "values": {"mean_charges_e": {"Yb": 1.44, "H": -0.74, "At": -0.7}, "mean_basin_volumes_Å3": {"Yb": 17.1, "H": 9.2, "At": 45.7}}, "structure": {"origin_choice": 2, "cell": {"a": 4.013, "c": 8.939}, "sites": [["Yb", "2c", 0.25, 0.25, 0.1262], ["H", "2a", 0.75, 0.25, 0], ["At", "2c", 0.25, 0.25, 0.6839]], "relaxed_in": "r²SCAN+rVV10", "starting_structure": "a guess, made by putting other elements into another crystal's structure, with its cell estimated from like compounds, by learned potentials and a fit to DFT's volumes"}, "ground_state": {"method": "r²SCAN+rVV10", "program": "our DFT code", "energy_above_hull_meV_per_atom": 0, "magnetic_order": "none"}, "notes_on_the_results": {"notes": ["The remaining notes are on the crystal's structure and ground state.", "One compound that might be among its lowest competing phases, Yb₆At₁₃ (structure by analogy, space group P-1, with 38 atoms in its primitive cell), went uncalculated, so the energy above the hull may be too low.", "r²SCAN binds trivalent Yb too weakly, by about 0.6 eV for each Yb atom beyond its usual error, and divalent YbCl₂ by 0.4, in our tests against measurement. Spin–orbit coupling, left out unless a result names it, is strong in At. In our r²SCAN tests it raised four astatides' formation energies by 0.2 eV per At atom, lowered KAtF₄'s by as much, and narrowed the astatides' gaps by up to 0.9 eV."]}, "run_times": {"this_property": ["Our DFT code, r²SCAN+rVV10 single point with Bader charges (6 atoms, 294 k-points): 37 s on 4 vCPUs (Intel Xeon)."]}}